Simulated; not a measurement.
{"formula": "La2Pd4AgGe3", "space_group": "P-4m2", "property": "Bader charges", "method": {"name": "r²SCAN, with Bader's analysis of the density", "program": "our DFT code", "known_error": "In our tests on over 100 crystals, our DFT code's and VASP's mean charges of an element differed by 0.01 e in the median, and by about 0.3 e at most, in perchlorates, where our DFT code's match a calculation with all the electrons."}, "notes": ["Sites are numbered by element in the order of the structure's list, and are given only where an element's atoms differ by 0.05 e or more.", "A Bader charge is not an oxidation state: in a salt it's usually smaller, and in an alloy it also counts how the atoms share the space.", "Our own script averages the atoms' charges, and gives any maximum of the density on a bond between two like atoms of a non-metal or metalloid to those atoms.", "Electrons between the atoms, as in an electride, count as an atom's unless the density has a maximum there."], "structure": {"cell": {"a": 4.393, "c": 10.277}, "sites": [["La", "2g", 0, 0.5, 0.252], ["Pd", "1a", 0, 0, 0], ["Pd", "1b", 0.5, 0.5, 0], ["Pd", "2g", 0, 0.5, 0.6395], ["Ag", "1c", 0.5, 0.5, 0.5], ["Ge", "1d", 0, 0, 0.5], ["Ge", "2g", 0, 0.5, 0.8766]], "relaxed_in": "r²SCAN", "starting_structure": "a calculated one from the Alexandria database"}, "values": {"mean_charges_e": {"La": 1.64, "Pd": -0.69, "Ag": -0.19, "Ge": -0.11}, "charges_of_unlike_sites_e": {"Pd1": -0.61, "Pd2": -0.63, "Pd3": -0.77, "Ge1": -0.23, "Ge2": -0.04}, "mean_basin_volumes_Å3": {"La": 21.9, "Pd": 20.4, "Ag": 18.6, "Ge": 18.2}}, "ground_state": {"method": "r²SCAN", "program": "our DFT code", "energy_above_hull_meV_per_atom": 33, "magnetic_order": "none"}, "run_times": {"this_property": ["Our DFT code, r²SCAN single point with Bader charges (10 atoms, 432 k-points): 45 s on 4 vCPUs (AMD EPYC)."]}}